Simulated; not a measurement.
{"step": "Si3H8* → SiH3SiH2SiH2* + H*", "face": "PtSi(011)", "about": "Part of a network of reactions for the thermal atomic layer deposition of PtSi on itself. The slab was cut from the crystal at rev-vdW-DF2's lattice (a = 5.657, b = 3.626, c = 5.967 Å), and is 8.2 Å thick, with its lowest 50% of atoms held and Si outermost. In rev-vdW-DF2 it had the lowest surface energy of 37 endings of 9 low-index faces that aren't polar, each in its smallest cell, at chemical potentials midway between those of the film's equilibria with its two neighbouring solids. In rev-vdW-DF2's tests of this slab with Cl, CO and an adatom, a finer k-mesh than the energies' moved an energy of adsorption by up to 0.02 eV (1.4%), and more held layers by 0.11 eV (9.7%), where the percentages are of those energies' mean size.", "method": "Plane-wave PAW DFT in our DFT code. rev-vdW-DF2 made the structures and vibrations, from starts that learned potentials proposed, and r²SCAN+rVV10, optB88-vdW and RPBE are single points on those structures. optB88-vdW is close kin to rev-vdW-DF2, so their agreement shows little, and RPBE has no dispersion, so it binds large fragments too weakly. A star marks what is adsorbed. Each fragment is alone in its cell on a clean face, where a film that grows is crowded and rough. Energies are electronic, with no zero-point energy unless they say so. The slab is Pt48Si48, with its lowest 48 atoms held, in a cell of 1.58 nm² by 25 Å, with a dipole correction. Its k-mesh is 2×2 shifted for structures and 2×2 shifted for energies, which are extrapolated from a Gaussian smearing of 0.2 eV. Each energy had a search for lower electronic states. rev-vdW-DF2's also tested for a magnet, and the other methods have spin only where it found one. Wavenumbers are with the slab held still, so by the reduced mass the stretch of a bond to one of its atoms is too low, by up to about half where that atom is much the lighter. Reactants and products are each at their lowest found, and apart, from runs that aren't among those timed here. For a metal complex that any cycle doses, a whole silane, H2, O2, O3 and N2O, that is only among the forms in which it lands from the gas. Free molecules and solids were relaxed in rev-vdW-DF2 too, in cells and meshes of their own, and each method has one cutoff for them and the slab. Atoms count as bonded within 1.22 times the sum of their covalent radii plus 0.1 Å, and hollows of different stacking aren't told apart.", "search": "The learned potential PET-MAD began 18 scans and 40 guesses with the bonds half made, and refined the lowest, which it also tried at 24 other places. Another learned potential climbed from 32 copies of the lowest tops. DFT tried 4 of the lowest paths, and a lower one may exist. Moves between sites and conformers are taken to be faster than the step. One calculator jumped between all these structures, which is the likely cause of any warning on its trajectory's energy.", "known_errors": ["Against 15 barriers of small molecules on Ru, Rh, Ir and NiAl, derived from measurements (three are those of functionals that match molecular beams, one of them RPBE), the mean absolute error was 0.41 eV (46% of the mean size) in rev-vdW-DF2, 0.50 (55%) in r²SCAN+rVV10, 0.35 (39%) in optB88-vdW and 0.16 (18%) in RPBE. On average rev-vdW-DF2 put the 7 from the gas 0.56 eV (77%) too low, the 5 splittings on the surface 0.29 eV (31%) too low and the 3 recombinations 0.28 eV (22%) too high. In rev-vdW-DF2, 29 differences between them of over 0.2 eV (0.87 on average) were 58% off, and 86% had the right sign. So rev-vdW-DF2 missed our pass mark (0.2 eV and 25%, with differences under 50% off and 85% right in sign). RPBE met it. Trends between faces are barely tested. No measured case had a halogen, a precursor or a large ligand, or was on Mo or a silicide.", "A random 162 steps were searched again on PET-MAD alone, about three times as hard and from another seed. In rev-vdW-DF2 its top was over 0.1 eV lower (about 14% of a typical barrier) in 24, and that much higher in 11. Only 10 of the lower ones were converged saddles that lead to the products, and those were at most 0.5 eV lower.", "As a test of the program alone, VASP made r²SCAN+rVV10 single points on the same structures for 1099 steps of smaller fragments without spin. Its barriers differed from our DFT code's by a mean 0.004 eV (0.6% of their mean size), and by at most 0.03."], "outcome": "The top is a saddle that was converged on DFT's forces, with a negative curvature along its mode. DFT relaxations from its two sides gave the structures before and after it. Those could stop at 0.05 eV/Å, so either may be a shelf and no true minimum.", "top_above_the_reactants_eV": {"rev-vdW-DF2": 0.29, "r²SCAN+rVV10": 0.18, "optB88-vdW": 0.37, "RPBE": 0.42, "range": "0.24 eV, 76% of their mean size (0.19 eV without RPBE)"}, "top_above_the_free_molecule_eV": {"rev-vdW-DF2": -0.2, "r²SCAN+rVV10": -0.33, "optB88-vdW": -0.22, "RPBE": 0.72, "range": "1.05 eV, 286% of their mean size (0.13 eV without RPBE)", "signs": "differ, but only by RPBE's"}, "reaction_energy_eV": {"rev-vdW-DF2": -1.37, "r²SCAN+rVV10": -1.68, "optB88-vdW": -1.32, "RPBE": -1.36, "range": "0.36 eV, 25% of their mean size (0.36 eV without RPBE)", "signs": "agree"}, "rates": {"about": "By transition-state theory, at kT/h over the highest in free energy of the top and the two sides, with no tunnelling, diffusion or count of equivalent paths. Where two fragments meet, a constant is per site, and is to be multiplied by both coverages. The adsorbate's atoms vibrate harmonically on a rigid slab, with imaginary modes and those under 50 cm⁻¹ raised to that, which understates the entropy of what is loosely bound.", "°C": [200, 300, 400], "forward": {"rev-vdW-DF2_zero_point_change_to_the_top_eV": -0.04, "rev-vdW-DF2_prefactor_over_the_top_at_300_°C_per_s": "5.6e+11", "log10_rate_constant_per_s": {"rev-vdW-DF2": [9.2, 9.6, 9.9], "r²SCAN+rVV10": [10.3, 10.5, 10.7], "optB88-vdW": [8.2, 8.9, 9.3], "RPBE": [7.7, 8.4, 8.9], "range": [2.6, 2.1, 1.8], "range_without_RPBE": [2.1, 1.6, 1.4]}}, "backward": {"rev-vdW-DF2_zero_point_change_to_the_top_eV": -0.05, "rev-vdW-DF2_prefactor_over_the_top_at_300_°C_per_s": "4.5e+12", "log10_rate_constant_per_s": {"rev-vdW-DF2": [-4.6, -1.5, 0.6], "r²SCAN+rVV10": [-6.7, -3.3, -0.9], "optB88-vdW": [-4.9, -1.8, 0.4], "RPBE": [-5.8, -2.6, -0.3], "range": [2.1, 1.8, 1.5], "range_without_RPBE": [2.1, 1.8, 1.5]}}, "from_the_gas": {"about": "Of an ideal gas that is trapped at every collision, and then either leaves or takes this step, on 15 sites a nm².", "collisions_per_site_and_s_at_10_Pa": [8400.0, 7600.0, 7000.0], "log10_chance_per_collision": {"rev-vdW-DF2": [-2.7, -2.9, -3.1], "r²SCAN+rVV10": [-1.2, -1.7, -2.1], "optB88-vdW": [-2.4, -2.7, -2.9], "RPBE": [-12.4, -11.0, -9.9], "range": [11.2, 9.3, 7.8], "range_without_RPBE": [1.5, 1.2, 1.0]}}}, "in_rev-vdW-DF2": {"apart": {"Si3H8*": "no bond to the slab", "H*": "H to 1 Si", "SiH3SiH2SiH2*": "Si to 1 Si"}, "along_the_path": {"before": {"eV_against_the_top_on_the_structures_mesh": -0.24, "parting_Si8–H9_Å": 1.5, "bonded": "no bond to the slab"}, "top": {"eV_against_the_top_on_the_structures_mesh": 0.0, "parting_Si8–H9_Å": 1.73, "bonded": "H to 1 Si"}, "after": {"eV_against_the_top_on_the_structures_mesh": -1.15, "parting_Si8–H9_Å": 3.0, "bonded": "Si to 1 Pt; H to 1 Si"}}, "at_the_top": {"bonds_to_the_slab_Å": {"H9–Si(s)": [1.62]}, "own_bonds_Å": {"Si1–H2": 1.49, "Si1–H3": 1.5, "Si1–H4": 1.49, "Si1–Si5": 2.35, "Si5–H6": 1.5, "Si5–H7": 1.5, "Si5–Si8": 2.35, "Si8–H9": 1.73, "Si8–H10": 1.49, "Si8–H11": 1.5}, "bader_charge_e": -0.21, "bader_charges_e": {"Si1": 2.02, "Si5": 1.37, "Si8": 1.53}, "work_function_eV": {"clean": 5.07, "with_it": 4.72}, "largest_move_of_a_slab_atom_Å": 0.15, "wavenumbers_cm-1": "273i 35 44 60 71 103 120 172 252 365 388 436 437 472 503 537 619 648 716 819 838 888 892 911 916 1521 2095 2117 2127 2130 2135 2144 2155", "structure_Å": "Si1 0.00 0.00 2.98; H2 0.63 -0.93 2.00; H3 0.71 -0.14 4.29; H4 0.13 1.41 2.51; Si5 -2.26 -0.59 3.31; H6 -3.24 0.40 2.78; H7 -2.56 -0.77 4.77; Si8 -2.64 -2.66 2.29; H9 -4.10 -2.27 1.46; H10 -1.41 -3.34 1.77; H11 -3.41 -3.67 3.09; Si(s) -4.26 -2.39 -0.15"}}, "notes": ["Si3H8* is taken as it lands from the gas, with no full bond from its Si to the slab. A form with one may be much lower, and may be the one in which it lands on another face.", "In RPBE the reactant lies above the free molecule at this structure, so that method's rates here mean little."], "run_times": ["a search for a fragment's poses with the learned potential PET-MAD (107 atoms): 632 s on 16 vCPUs (AMD EPYC).", "a search for a step's saddles with the learned potential PET-MAD (107 atoms): 1,270 s on 16 vCPUs (Intel Xeon).", "rev-vdW-DF2 search for a saddle and its ends in our DFT code, with the learned potential PET-MAD choosing the steps, 2 runs (107 atoms): 1,099 to 2,003 s each on 16 vCPUs (Intel Xeon).", "rev-vdW-DF2 relaxation of a slab in our DFT code (96 atoms): 43 s on 16 vCPUs (AMD EPYC).", "rev-vdW-DF2 single point on a slab in our DFT code, with a search for lower electronic states, 3 runs (96 to 107 atoms): 25 to 331 s each on 16 vCPUs (AMD EPYC).", "r²SCAN+rVV10 single point on a slab in our DFT code, with a search for lower electronic states, 2 runs (96 to 107 atoms): 137 to 148 s each on 16 vCPUs (AMD EPYC).", "optB88-vdW single point on a slab in our DFT code, with a search for lower electronic states, 2 runs (96 to 107 atoms): 42 to 207 s each on 16 vCPUs (AMD EPYC, Intel Xeon).", "RPBE single point on a slab in our DFT code, with a search for lower electronic states, 2 runs (96 to 107 atoms): 25 to 33 s each on 16 vCPUs (AMD EPYC).", "searches for saddles and their ends with a learned potential, and not DFT (107 atoms): 17 s on one shared H100.", "rev-vdW-DF2 force constants of an adsorbate by finite differences in our DFT code, 2 runs (107 atoms): 506 to 878 s each on 16 vCPUs (AMD EPYC, Intel Xeon)."]}